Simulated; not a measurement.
{"formula": "Ca4C3S", "space_group": "P1", "property": "Bader charges", "method": {"name": "r²SCAN, with Bader's analysis of the density", "program": "our DFT code", "known_error": "In our tests on over 100 crystals, our DFT code's and VASP's mean charges of an element differed by 0.01 e in the median, and by about 0.3 e at most, in perchlorates, where our DFT code's match a calculation with all the electrons."}, "notes": ["Sites are numbered by element in the order of the structure's list, and are given only where an element's atoms differ by 0.05 e or more.", "A Bader charge is not an oxidation state: in a salt it's usually smaller, and in an alloy it also counts how the atoms share the space.", "Our own script averages the atoms' charges, and gives any maximum of the density on a bond between two like atoms of a non-metal or metalloid to those atoms.", "Electrons between the atoms, as in an electride, count as an atom's unless the density has a maximum there."], "caution": "The crystal's structure or ground state is in some doubt; see the notes after the results.", "values": {"mean_charges_e": {"Ca": 1.15, "C": -0.99, "S": -1.61}, "charges_of_unlike_sites_e": {"Ca1": 1.44, "Ca2": 1.31, "Ca3": 1.38, "Ca4": 0.45, "C1": -0.96, "C2": -1.07, "C3": -0.95}, "mean_basin_volumes_Å3": {"Ca": 19.4, "C": 16.9, "S": 32.7}}, "structure": {"cell": {"a": 3.886, "b": 5.46, "c": 7.667, "alpha": 84.39, "beta": 89.79, "gamma": 83.2}, "sites": [["Ca", "1a", 0, 0, 0], ["Ca", "1a", 0.0132, 0.0935, 0.4714], ["Ca", "1a", 0.5481, 0.5345, 0.7891], ["Ca", "1a", 0.5825, 0.6265, 0.273], ["C", "1a", 0.1158, 0.5197, 0.0499], ["C", "1a", 0.2924, 0.3166, 0.1327], ["C", "1a", 0.4697, 0.1167, 0.2182], ["S", "1a", 0.5114, 0.0418, 0.7393]], "relaxed_in": "r²SCAN", "starting_structure": "a calculated one from the Open Quantum Materials Database"}, "ground_state": {"method": "r²SCAN", "program": "our DFT code", "energy_above_hull_meV_per_atom": 100, "magnetic_order": "none"}, "notes_on_the_results": {"notes": ["The remaining notes are on the crystal's structure and ground state.", "The ground state's bands, in r²SCAN, touch or overlap only slightly, and that functional can close a real gap."]}, "run_times": {"this_property": ["Our DFT code, r²SCAN single point with Bader charges (8 atoms, 240 k-points): 16 s on 4 vCPUs (AMD EPYC)."]}}